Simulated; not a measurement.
{"material": "amorphous Ge₄₂Sb₂₇Te₃₁", "nominal_atomic_percent": {"Ge": 42.0, "Sb": 27.0, "Te": 31.0}, "how_its_cells_were_made": "A learned potential (a NEP) cooled 6 melts of about 100 atoms (starting temperature 1200 K) at 0.7 K/ps, under 0.3 GPa, and another, PET-MAD, annealed them. VASP, in r²SCAN+rVV10 without spin, then relaxed each glass's atoms and volume at 0 K. The melts were cooled under a load, which was chosen to bring six trial glasses near their measured densities. So fast a quench leaves more disorder than a real glass has, and the composition may really crystallise or unmix.", "cell": "Number 5 of 6. One cell's values scatter about the glass's.", "atoms_in_the_cell": {"Ge": 41, "Sb": 26, "Te": 30}, "structure": {"method": "A learned potential's quench, last relaxed in r²SCAN+rVV10 by our DFT code.", "cubic_cell_side_angstrom": 14.326, "positions_angstrom": {"Ge": [[6.44, 7.17, 6.83], [0.64, 2.59, 3.14], [8.73, 6.06, 9.53], [6.22, 13.22, 9.49], [11.13, 4.0, 4.43], [2.49, 13.86, 8.81], [10.14, 4.84, 7.92], [9.56, 2.19, 4.14], [4.57, 8.64, 6.1], [5.88, 3.34, 2.96], [11.35, 5.17, 2.26], [10.56, 14.3, 3.98], [0.75, 8.58, 4.24], [5.43, 5.54, 1.93], [5.58, 13.97, 13.94], [5.13, 1.83, 11.09], [10.91, 13.67, 6.33], [11.84, 7.57, 2.61], [3.57, 6.55, 3.1], [9.25, 4.06, 12.5], [2.56, 6.1, 13.56], [12.54, 4.44, 8.23], [0.86, 11.13, 11.46], [10.02, 5.79, 5.66], [13.24, 11.57, 8.37], [9.82, 11.48, 6.83], [13.28, 10.45, 0.38], [13.76, 8.09, 1.06], [6.0, 11.49, 13.11], [4.96, 5.55, 13.82], [2.42, 12.03, 7.11], [8.02, 13.03, 7.75], [7.72, 6.15, 4.94], [7.95, 2.12, 5.94], [6.55, 3.99, 5.28], [8.17, 2.65, 2.17], [4.53, 8.71, 3.69], [2.82, 12.57, 10.87], [4.05, 1.7, 2.74], [0.1, 0.42, 9.0], [7.48, 6.75, 2.56]], "Sb": [[1.25, 12.63, 4.72], [1.23, 14.31, 0.71], [8.99, 5.01, 0.99], [7.04, 4.34, 10.77], [6.61, 14.18, 5.73], [13.59, 7.34, 12.7], [13.19, 3.17, 5.99], [4.99, 11.08, 10.63], [1.39, 6.33, 1.61], [13.3, 0.4, 2.74], [7.85, 7.93, 13.17], [13.69, 2.83, 10.03], [11.58, 7.99, 5.34], [2.8, 5.12, 5.27], [7.98, 0.07, 1.13], [8.71, 2.6, 8.39], [4.73, 0.91, 8.33], [11.73, 1.73, 0.64], [13.52, 13.69, 6.67], [10.07, 0.16, 8.75], [8.27, 12.95, 3.58], [11.39, 11.59, 1.95], [0.09, 5.05, 4.22], [1.94, 5.78, 9.67], [6.8, 9.38, 2.42], [5.76, 6.8, 11.56]], "Te": [[5.44, 4.84, 7.57], [10.11, 6.6, 11.73], [1.98, 8.3, 12.17], [13.73, 1.0, 13.14], [13.49, 10.68, 4.81], [7.71, 8.37, 8.75], [4.47, 13.52, 2.13], [13.27, 12.96, 10.66], [2.53, 10.27, 3.12], [12.29, 9.81, 12.34], [9.42, 9.77, 4.88], [1.15, 10.19, 8.51], [2.39, 2.9, 1.11], [10.13, 9.07, 1.22], [4.88, 11.12, 6.85], [1.39, 4.3, 12.03], [13.63, 6.72, 8.91], [2.2, 7.59, 6.6], [1.28, 11.54, 14.16], [5.58, 2.97, 13.64], [2.55, 1.63, 4.88], [5.13, 9.28, 0.11], [3.11, 0.32, 12.42], [7.39, 0.39, 11.35], [13.11, 4.24, 0.58], [8.38, 10.57, 12.24], [11.13, 10.03, 8.55], [11.04, 2.38, 11.44], [1.8, 3.38, 8.22], [10.31, 13.22, 14.2]]}}, "density": {"method": "The volume that VASP's r²SCAN+rVV10 gave after the learned potential's quench.", "known_error": "It was about 4% under the measured density in 32 chalcogenide glasses and films.", "g_per_cm3": 5.63}, "thermal_conductivity": {"method": "Calculated by the harmonic theory of Allen and Feldman, in r²SCAN+rVV10 without spin, by our plane-wave PAW DFT code. That relaxed the cell's atoms again at its volume, to 0.003 eV/Å, and found its force constants by perturbation theory, at 300 eV and Γ. They were interpolated to 4×4×4 wavevectors. The long-ranged forces of the Born charges are left out in this cell, where the filled and empty levels at that k-point, which may be a defect's, lie within 0.5 eV, and the levels there are smeared by 0.05 eV. A mode's diffusivity sums its couplings to the others by the heat flux, and we gave that sum's delta function a Gaussian's standard deviation of 0.38 meV, which is four spacings of the lower half of the modes. The modes have Bose–Einstein statistics, and the structure is frozen at every temperature. Anharmonicity, the long free paths of sound waves, any electrons' heat and a film's interfaces are left out.", "known_error": "It usually reads low, and it failed its check on changes. For about 35 chalcogenide glasses and films at room temperature, it gave a median of about 0.75 of the measured value, and 0.6 to 1.15 for eight in ten. Most bulk selenides read about 0.7, as did Ge₂Sb₂Te₅, the best-measured film, while one laboratory's films and two Te-rich glasses mostly read high. It followed the changes among bulk Ge–Ga–Se glasses, but among like tellurides it did worse than assuming none. Other temperatures are unchecked, and many such glasses soften or crystallise below 600 K.", "at_300_k_w_per_m_k": 0.163, "along_x_y_and_z_at_300_k_w_per_m_k": [0.168, 0.151, 0.169], "by_temperature_w_per_m_k": {"100 K": 0.149, "150 K": 0.157, "200 K": 0.16, "250 K": 0.162, "300 K": 0.163, "400 K": 0.164, "500 K": 0.164, "600 K": 0.164}}, "run_times": ["r²SCAN+rVV10 relaxation, perturbation theory and Allen–Feldman sums in our DFT code (97 atoms): 996 s on 16 vCPUs (AMD EPYC)."]}